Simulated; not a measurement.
{"subject": "Diffusion of one Pb adatom on Mg(0001)", "series": ["Adatoms on Mg(0001), in which the adatom changes", "Pb adatoms on metals' close-packed faces, in which the substrate's metal changes"], "substrate": "The cell has Mg₆₄ and one adatom, in 12.71 × 12.71 Å at 60°, and is 23.2 Å high. It was cut from the hcp crystal (a = 3.177 Å in r²SCAN+rVV10, and r²SCAN+rVV10's c/a of 1.618), with close-packed rows along x, and its lowest 32 atoms are held. The clean slab was relaxed in each semilocal method, also from one random shake, which found nothing lower by over 0.02 eV. No other reconstruction was tried, whatever the real face does.", "method": {"r²SCAN+rVV10": "Plane-wave PAW in the DFT code, with a cutoff of 450 eV (the middle of a smooth one), 3 × 3 k-points centred on Γ, Gaussian smearing of 0.15 eV extrapolated to zero, and a dipole correction. Sites and saddles were run without spin, unless a test of each found a lower magnetic state. Each site and saddle is converged to 0.03 eV/Å on DFT's own forces, and each saddle's DFT curvature along its path is negative or nearly zero, unless a doubt says otherwise. Forces had an SCF tolerance of 1e-6 eV an atom, which is looser than the default. Each energy had the default, and the program's search for lower electronic states.", "PBEsol": "Converged in the same way at its own lattice constant (-0.0%), with a cutoff of 420 eV. Its points began at r²SCAN+rVV10's, and it had no search of its own for other sites or paths.", "RPBE": "Converged in the same way at its own lattice constant (+1.7%), with a cutoff of 420 eV. Its points began at r²SCAN+rVV10's, and it had no search of its own for other sites or paths.", "search": "The learned potential PET-MAD-S v1.6.0, corrected to this case's 12 r²SCAN+rVV10 points, proposed the structures. From 6 unlike places it found 1 site and traced 2 paths between sites, and 6 exchanges with one surface atom, of which DFT followed the lowest if it came within about 0.6 eV of the hops. Every energy here is DFT's, but which sites a saddle joins, and the stability of each point in other directions, rest on that corrected potential. An exchange that DFT didn't follow can still end far below the adatom's lowest site.", "left_out": "The energies have no zero-point or thermal part, and no spin–orbit coupling. The cell is neutral, and the surface has no defects but those named."}, "known_errors": ["Against 87 measured barriers on flat faces, mostly of metals, r²SCAN+rVV10's median error is 26% (0.08 eV), more often too high than too low, which misses our mark of 20%. Between cases that share an adatom or a substrate and differ by over 0.1 eV, it has the right order in 169 of 186 pairs, with a mean error of 47% of the mean difference. The measurements have errors too, and those of different laboratories sometimes differ severalfold. On the 67 that all three have, the median errors are 25% in r²SCAN+rVV10, 26% in PBEsol and 19% in RPBE.", "Against 26 measured adsorption energies of metal atoms, nearly all on metals, r²SCAN+rVV10's median error is 26% (0.53 eV; always guessing the measured median gives 15%), and it binds too strongly in 21. That misses our mark of 10%.", "A harder search from other starts, begun on another potential, was made for 24 random cases of this sort. It changed none of 31 barriers by over 0.03 eV, and 2 more had a value in only one of the searches. Rearranged structures are only met by chance, and it met one over 0.1 eV below the usual search's lowest in 1 of those cases. In one its lowest site was 1.6 eV (20%) higher.", "In 15 random cases on flat metals, two more layers with a finer k-mesh and more vacuum changed barriers by a mean of 0.01 eV (2% of their mean size) and at most 0.03 eV, and adsorption energies by a mean of 0.04 eV (1% or less of their mean size) and at most 0.14 eV. In 1 case the larger cell gave no barrier. In one more the two cells' lowest sites were unlike structures, 2.8 eV apart.", "In 11 random cases on flat metals, a wider cell changed barriers by a mean of 0.01 eV (3% of their mean size) and at most 0.07 eV, and adsorption energies by a mean of 0.04 eV (1% of their mean size) and at most 0.11 eV. In one more the two cells' lowest sites were unlike structures, 1.1 eV apart."], "meanings": "An adsorption energy is from the clean slab and the free atom, and is negative where the atom binds. A barrier for hopping is the highest saddle on the lowest route that was found from the adatom's lowest site to a copy of it, less that site's energy. A structure counts as rearranged, and not as a site, if an atom of the slab has left its place, or if the adatom lies over 2 Å below where it would touch the slab from above (by covalent radii).", "energies_eV": {"barrier for hopping, in the easiest direction": {"r²SCAN+rVV10": 0.03, "PBEsol": 0.038, "RPBE": 0.028}, "adsorption energy": {"r²SCAN+rVV10": -2.755, "PBEsol": -2.99, "RPBE": -2.378}}, "agreement_between_methods": ["The barrier for hopping spans 0.010 eV among these 3 methods, or 31% of their mean size.", "The adsorption energy spans 0.612 eV among these 3 methods, or 23% of their mean size.", "They agree on the sign of each energy that more than one of them gives."], "rates_per_second": {"about": "At 25, 100, 250 and 400 °C, for crossing one copy of that saddle from the site that its barrier counts from, by transition-state theory with no tunnelling or recrossing. The prefactors haven't been checked against measurements, and an error of 0.1 eV in a barrier changes a rate 49-fold at 25 °C and 5.6-fold at 400 °C.", "hopping, in the easiest direction": {"prefactor": "6.2e12, 7.8e12, 1.1e13, 1.4e13 (assumed to be kT/h, so these rates may be tenfold off or more)", "note": "The barrier is under 3 kT from 25 °C in r²SCAN+rVV10, PBEsol and RPBE. The motion is then no longer by separate hops, and the rate is only a scale.", "r²SCAN+rVV10": "1.9e12, 3.1e12, 5.6e12, 8.4e12", "PBEsol": "1.4e12, 2.4e12, 4.7e12, 7.3e12", "RPBE": "2.1e12, 3.3e12, 5.9e12, 8.7e12", "fastest_over_slowest": "1.5, 1.4, 1.2, 1.2"}}, "routes_in_r²SCAN+rVV10": {"barrier for hopping, in the easiest direction": "Routes of this height span the whole plane. On the corrected potential one of them has 2 moves, of 1.6 and 1.6 Å, and advances by (1.6, 2.8) Å."}, "sites_and_saddles_in_r²SCAN+rVV10": {"lowest site": {"place": "a bridge", "nearest_neighbours_A": "2 Mg at 2.91, 1 Mg at 3.30, 1 Mg at 3.31", "height_over_the_clean_slab's_outermost_atom_A": 2.14, "most_displaced_atom_of_the_slab": "Mg, by 0.25 Å", "adatom's_Hirshfeld_moment_muB": 0.0, "change_in_the_work_function_eV": 0.08, "atoms_around_the_adatom_A": "Pb 0.00 0.00 0.00; Mg -1.70 0.02 -2.36; Mg 1.70 0.02 -2.36; Mg 0.00 -2.61 -2.03; Mg 0.00 2.64 -1.99; Mg -3.20 2.76 -2.16; Mg 3.20 2.76 -2.16; Mg -3.20 -2.76 -2.17; Mg 3.20 -2.76 -2.18"}, "saddle of the hop": {"energy_over_the_lowest_site_eV": 0.03, "place": "0.3 Å from an hcp hollow (above an atom of the second layer)", "nearest_neighbours_A": "1 Mg at 2.90, 2 Mg at 3.00", "height_over_the_clean_slab's_outermost_atom_A": 2.17, "most_displaced_atom_of_the_slab": "Mg, by 0.24 Å", "adatom's_Hirshfeld_moment_muB": 0.0, "change_in_the_work_function_eV": 0.08, "adatom's_rough_share_of_the_motion_along_the_path": 0.72, "atoms_around_the_adatom_A": "Pb 0.00 0.00 0.00; Mg 0.00 1.64 -2.39; Mg -1.59 -1.22 -2.23; Mg 1.60 -1.22 -2.23; Mg -3.11 1.52 -2.10; Mg 3.11 1.52 -2.10"}}, "clean_surface": {"work_function_eV": {"r²SCAN+rVV10": 3.96, "PBEsol": 3.86, "RPBE": 3.73}}, "free_atom": {"moment_muB": {"r²SCAN+rVV10": 2.0, "PBEsol": 2.0, "RPBE": 2.0}, "has_fractional_occupations_in": ["PBEsol"]}, "run_times": ["r²SCAN+rVV10 relaxation of a bulk metal in the DFT code (2 atoms): 15 s on 8 vCPUs (AMD EPYC).", "r²SCAN+rVV10 relaxation of a clean slab (64 atoms): 142 s on 16 vCPUs (AMD EPYC).", "search for sites and paths on the learned potential PET-MAD-S v1.6.0 (65 atoms): 247 s on 8 vCPUs (AMD EPYC).", "r²SCAN+rVV10 single points that steer the search in the DFT code, 2 runs (65 atoms): 11 to 22 s each on one H100.", "search for sites and paths on the learned potential PET-MAD-S v1.6.0, corrected to the DFT points so far, 4 runs (65 atoms): 60 to 360 s each on 8 vCPUs (AMD EPYC, Intel Xeon).", "r²SCAN+rVV10 points that settle a minimum, and its search for lower states, in the DFT code, 3 runs (65 atoms): 29 to 47 s each on one H100.", "r²SCAN+rVV10 points that settle a saddle, and its search for lower states, in the DFT code, 2 runs (65 atoms): 30 to 36 s each on one H100.", "r²SCAN+rVV10 single point of a clean slab, with the search for lower states, in the DFT code (64 atoms): 157 s on 16 vCPUs (AMD EPYC).", "r²SCAN+rVV10 states of a free atom in the DFT code (1 atoms): 122 s on 8 vCPUs (AMD EPYC).", "r²SCAN+rVV10 single points for the adatom's vibrations in the DFT code, 2 runs (65 atoms): 20 to 22 s each on one H100.", "PBEsol relaxation of a bulk metal in the DFT code (2 atoms): 7 s on 8 vCPUs (AMD EPYC).", "PBEsol relaxation of a clean slab, 2 runs (64 atoms): 26 to 138 s each on 16 vCPUs (AMD EPYC, Intel Xeon).", "PBEsol single point of a clean slab, with the search for lower states, in the DFT code (64 atoms): 162 s on 16 vCPUs (Intel Xeon).", "PBEsol states of a free atom in the DFT code (1 atoms): 67 s on 8 vCPUs (AMD EPYC).", "PBEsol points that settle a minimum, and its search for lower states, in the DFT code (65 atoms): 28 s on one H100.", "PBEsol points that settle a saddle, and its search for lower states, in the DFT code, 2 runs (65 atoms): 30 to 33 s each on one H100.", "RPBE relaxation of a bulk metal in the DFT code (2 atoms): 7 s on 8 vCPUs (AMD EPYC).", "RPBE relaxation of a clean slab, 2 runs (64 atoms): 17 to 274 s each on 16 vCPUs (AMD EPYC, Intel Xeon).", "RPBE single point of a clean slab, with the search for lower states, in the DFT code (64 atoms): 136 s on 16 vCPUs (AMD EPYC).", "RPBE states of a free atom in the DFT code (1 atoms): 34 s on 8 vCPUs (AMD EPYC).", "RPBE points that settle a minimum, and its search for lower states, in the DFT code (65 atoms): 31 s on one H100.", "RPBE points that settle a saddle, and its search for lower states, in the DFT code, 2 runs (65 atoms): 35 s each on one H100."]}